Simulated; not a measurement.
{"formula": "C16H18OS", "space_group": "P-1", "property": "Bader charges", "method": {"name": "r²SCAN+rVV10, with Bader's analysis of the density", "program": "our DFT code", "known_error": "In our tests on over 100 crystals, our DFT code's and VASP's mean charges of an element differed by 0.01 e in the median, and by about 0.3 e at most, in perchlorates, where our DFT code's match a calculation with all the electrons."}, "notes": ["Sites are numbered by element in the order of the structure's list, and are given only where an element's atoms differ by 0.05 e or more.", "A Bader charge is not an oxidation state: in a salt it's usually smaller, and in an alloy it also counts how the atoms share the space.", "Our own script averages the atoms' charges, and gives any maximum of the density on a bond between two like atoms of a non-metal or metalloid to those atoms.", "The remaining notes are on the crystal's structure and ground state.", "In a crystal of molecules, the gap in r²SCAN+rVV10 was typically 35 to 45% narrower than by G₀W₀ in our tests."], "values": {"mean_charges_e": {"C": 0.02, "H": 0.04, "O": -1.2, "S": 0.05}, "charges_of_unlike_sites_e": {"C1": -0.01, "C2": -0.05, "C3": -0.02, "C4": -0.06, "C5": -0.01, "C6": 0.02, "C7": -0.01, "C8": -0.03, "C9": -0.05, "C10": 0.02, "C11": 0.03, "C12": -0.1, "C13": -0.05, "C14": -0.09, "C15": 0.92, "C16": -0.14, "H1": 0.03, "H2": 0.02, "H3": 0.03, "H4": 0.02, "H5": 0.02, "H6": 0.07, "H7": 0.03, "H8": 0.04, "H9": 0.02, "H10": 0.01, "H11": 0.06, "H12": 0.07, "H13": 0.06, "H14": 0.05, "H15": 0.06, "H16": 0.04, "H17": 0.07, "H18": 0.08}, "mean_basin_volumes_Å3": {"C": 9.6, "H": 6.4, "O": 17.9, "S": 25.9}}, "structure": {"cell": {"a": 5.56, "b": 9.981, "c": 11.655, "alpha": 82.49, "beta": 86.16, "gamma": 77.99}, "sites": [["C", "2i", 0.0003, 0.2309, 0.042], ["C", "2i", 0.0383, 0.1564, 0.7058], ["C", "2i", 0.0604, 0.2904, 0.5085], ["C", "2i", 0.0539, 0.9397, 0.2159], ["C", "2i", 0.0414, 0.8126, 0.4072], ["C", "2i", 0.1109, 0.3443, 0.0829], ["C", "2i", 0.2268, 0.2639, 0.1971], ["C", "2i", 0.2309, 0.0074, 0.247], ["C", "2i", 0.2189, 0.8801, 0.4388], ["C", "2i", 0.2507, 0.1299, 0.0364], ["C", "2i", 0.3302, 0.1152, 0.1648], ["C", "2i", 0.3206, 0.3507, 0.9939], ["C", "2i", 0.3134, 0.9749, 0.3598], ["C", "2i", 0.403, 0.223, 0.966], ["C", "2i", 0.4094, 0.3314, 0.246], ["C", "2i", 0.4527, 0.4484, 0.6781], ["H", "2i", -0.014, 0.4411, 0.0959], ["H", "2i", 0.0598, 0.3844, 0.5473], ["H", "2i", 0.0135, 0.0388, 0.8709], ["H", "2i", 0.0468, 0.6819, 0.5691], ["H", "2i", 0.0789, 0.737, 0.0429], ["H", "2i", 0.0768, 0.261, 0.2626], ["H", "2i", 0.1341, 0.805, 0.8954], ["H", "2i", 0.1746, 0.2079, 0.7335], ["H", "2i", 0.2515, 0.2493, 0.482], ["H", "2i", 0.2565, 0.0313, 0.0047], ["H", "2i", 0.282, 0.8576, 0.5267], ["H", "2i", 0.2851, 0.4616, 0.7331], ["H", "2i", 0.3995, 0.4404, 0.9652], ["H", "2i", 0.4538, 0.0249, 0.3856], ["H", "2i", 0.4214, 0.515, 0.5965], ["H", "2i", 0.5308, 0.0926, 0.1689], ["H", "2i", 0.4389, 0.8115, 0.09], ["H", "2i", 0.51, 0.3409, 0.6623], ["O", "2i", 0.3917, 0.7278, 0.7181], ["S", "2i", 0.2987, 0.5114, 0.2506]], "relaxed_in": "r²SCAN+rVV10", "starting_structure": "a measured one from the Crystallography Open Database"}, "ground_state": {"method": "r²SCAN+rVV10", "program": "our DFT code", "energy_above_hull_meV_per_atom": 151, "magnetic_order": "none"}, "notes_on_the_results": {"notes": ["The remaining notes are on the crystal's structure and ground state.", "Its volume ends 9% smaller than in the measured structure from which it began. The calculation leaves out thermal and zero-point expansion."]}, "run_times": {"this_property": ["Our DFT code, r²SCAN+rVV10 single point with Bader charges (72 atoms, 72 k-points): 58 s on 16 vCPUs (Intel Xeon)."]}}